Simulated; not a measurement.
{"formula": "HfCo7", "space_group": "P4/mmm", "property": "orbital make-up of the electronic states", "method": {"name": "r²SCAN, with Löwdin's projections of the states", "program": "our DFT code", "known_error": "In our tests on 61 crystals, our DFT code and VASP agreed within 0.05 eV on a centre and 1 point on a share nine times in ten, but another choice of orbitals often changes a share by 10 to 60% of itself, and typically moves a centre by 0.1 eV, or by 0.3 for an early metal's d and 0.7 for a metal's p."}, "notes": ["Our DFT code projects the states on free atoms' orbitals, made orthogonal by Löwdin's method, and our own script averages over energy, so counts and shares are approximate.", "A shell's centre is the mean energy of the middle 80% of its filled states, over all its element's atoms, and its marks are the means around their 10% and 90% points. Its count includes its share of the bonds, so a formally empty shell has one too.", "Energies are from the Fermi level, and states are counted down to −12 eV, or −17 for Hf 5d. A shell may have gaps between its marks, so its centre is a mean and needn't be a level. Weight in a distant band can pull a mark far out, and the centre too.", "Densities of states are of both spins, and are converged to about 5%, except beside narrow peaks and in dips. Those at the Fermi level are averaged over about 0.1 eV, so beside a steep edge they take in its tail.", "The rest of the states lies in shells that aren't named, such as most elements' outer s, or in no orbital, as between the atoms. Most metals' empty p shells aren't projected on, so their neighbours' counts and shares take in part of that weight.", "These states are calculated without spin–orbit coupling, which would split Hf 5d.", "The remaining notes are on the crystal's structure and ground state.", "r²SCAN puts the magnetic metals Cr, Fe and Co too low in energy beside many of their compounds, so one that has been made can seem unstable, most of all where that element is among its competing phases.", "r²SCAN can give a metal moments that are too large, or that the real one lacks, and can choose the wrong order."], "values": {"filled_shells": {"Hf 5d": {"electrons_per_atom": 3.4, "centre_eV": -3.26, "lower_mark_eV": -5.4, "upper_mark_eV": -1.0}, "Co 3d": {"electrons_per_atom": 7.8, "centre_eV": -2.67, "lower_mark_eV": -4.6, "upper_mark_eV": -0.9}}, "states_at_the_fermi_level_per_eV_per_atom": 0.58, "mean_states_per_eV_per_atom_in_ranges_from_the_fermi_level": {"−1.5 to 0 eV": 1.13, "−0.3 to 0 eV": 0.59, "0 to 0.3 eV": 0.62, "0 to 1.5 eV": 1.04}, "shares_at_the_fermi_level_percent": {"Co 3d": 86, "Hf 5d": 5, "the rest": 9}, "states_at_the_fermi_level_per_eV_per_atom_of_its_element": {"Hf 5d": 0.24, "Co 3d": 0.56}}, "structure": {"cell": {"a": 5.158, "c": 3.57}, "sites": [["Hf", "1a", 0, 0, 0], ["Co", "1c", 0.5, 0.5, 0], ["Co", "2f", 0, 0.5, 0], ["Co", "4k", 0.2664, 0.2664, 0.5]], "relaxed_in": "r²SCAN", "starting_structure": "a calculated one from the Alexandria database"}, "ground_state": {"method": "r²SCAN", "program": "our DFT code", "energy_above_hull_meV_per_atom": 126, "magnetic_order": "ferromagnetic"}, "notes_on_the_results": {"notes": ["Within 1.5 eV of the Fermi level the density of states, per eV and atom and averaged over about 0.1 eV, is highest (1.97) at −1.35 eV. Within 1.5 eV of the Fermi level it is lowest (0.56) at +0.05 eV."]}, "run_times": {"this_property": ["Our DFT code, r²SCAN single point with density of states (8 atoms, 490 k-points, 3,042-point k-mesh for the density of states, spin-polarised): 25 s on 16 vCPUs (AMD EPYC)."]}}